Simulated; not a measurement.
{"formula": "Sc2HfS5", "space_group": "Cmcm", "property": "lattice thermal conductivity", "of": {"temperature_K": 300}, "method": {"name": "the phonons' Boltzmann equation with three-phonon, four-phonon and isotope scattering, and wave-like tunnelling between branches, on forces from r²SCAN", "program": "The DFT code, phono3py 4.13 and FourPhonon 1.3, with our own scripts for the force constants", "known_error": "In our tests near 300 K, some in PBEsol, crystals that were too anharmonic for this method or had imaginary modes came out at 0.3 to 4 times the measured value."}, "notes": ["The crystal is taken as perfectly ordered, and any mixing of its elements on one kind of site, as in a solid solution, would usually lower the conductivity, and greatly if their masses differ widely.", "An element's sites are numbered in the order in which the structure lists them.", "Wavevectors q are in the reciprocal axes of the conventional cell.", "The values leave out spin–orbit coupling.", "The remaining notes are on the crystal's structure and ground state.", "The gap in r²SCAN is typically 20 to 30% too narrow, by our tests."], "caution": "Some of these results are doubtful; see the notes after them.", "values": {"conductivity_W_per_m_K": null}, "structure": {"cell": {"a": 5.012, "b": 12.272, "c": 12.311}, "sites": [["Sc", "8f", 0, 0.1458, 0.0545], ["Hf", "4c", 0, 0.7997, 0.25], ["S", "4c", 0, 0.2482, 0.25], ["S", "8f", 0, 0.0474, 0.6216], ["S", "8f", 0, 0.3186, 0.5742]], "relaxed_in": "r²SCAN", "starting_structure": "a calculated one from the Alexandria database"}, "ground_state": {"method": "r²SCAN", "program": "dft", "energy_above_hull_meV_per_atom": 76, "magnetic_order": "none"}, "notes_on_the_results": {"notes": ["The conductivity isn't settled, since at 300 K the calculated widths of its phonons are on average 11.3% of their frequencies, and we trust this perturbation theory only up to 8%. Without four-phonon scattering, whose calculated rates are unsure once they are so high, the mean width would be 4.3%. The fitted force constants give no imaginary phonon.", "The solution itself came to 0.99 W/(m K), as a mean over directions. That and the figures below may be far off, and count as no values. In our tests, crystals that were too anharmonic mostly came out at 0.4 to 0.9 times their measured conductivities, but CuI at 4 times. The force constants were fitted to the forces in 86 randomly displaced supercells, with Born charges found by perturbation theory with r²SCAN.", "By direction, the solution came to 1.37 W/(m K) along a, 0.76 along b and 0.84 along c. These values by direction aren't settled, since the mesh of phonons is too coarse for them.", "The heat capacity is 1.58 MJ/(m³ K). In displacements as large as classical thermal motion's, the cubic forces are 18% of the harmonic ones. The strongest bonds set that figure, which says little of a loosely held atom. Over all the modes, most of which carry little heat, the phonons' widths are on average 11.3% of their frequencies, and would be 4.3% without four-phonon scattering. Four-phonon collisions make 34% of the scattering of those that carry the heat.", "Half of the heat is carried by phonons below 112 cm⁻¹, and nine tenths below 265, in a spectrum that reaches 444. Half is carried by free paths of over 2.2 nm, in modes that hold 3.7% of the heat capacity. Half is carried by phonons that are faster than 2.1 km/s, and half by those that live longer than 0.91 ps. These medians follow whichever modes still carry the heat, so more scattering can raise them.", "By frequency, in steps of 50 cm⁻¹ from zero, the shares of the heat are 35, 11, 18, 18, 6, 5 and 3%, with 3% above 350. By branch, counted from the lowest at each wavevector, the first 6 carry 14, 9, 10, 4, 3 and 2%, and the other 42 together 58%.", "These are the 8 modes with the largest shares of the heat on this mesh of 450 wavevectors, each with its number of equivalent wavevectors, its frequency, speed and lifetime, and their joint share: branch 3 at q = (0, 1/5, 0), ×2, 25 cm⁻¹, 4.5 km/s, 32 ps, 7.2%; branch 1 at q = (0, 1/5, 0), ×2, 11 cm⁻¹, 2.0 km/s, 140 ps, 6.3%; branch 1 at q = (1/9, 0, 0), ×2, 16 cm⁻¹, 2.2 km/s, 44 ps, 3.6%; branch 2 at q = (0, 1/5, 1/5), ×4, 22 cm⁻¹, 2.8 km/s, 16 ps, 2.4%; branch 1 at q = (0, 1/5, 1/5), ×4, 19 cm⁻¹, 2.6 km/s, 11 ps, 1.5%; branch 2 at q = (0, 1/5, 2/5), ×4, 34 cm⁻¹, 2.7 km/s, 7.3 ps, 0.9%; branch 12 at q = (1/9, 4/5, 1/5), ×8, 112 cm⁻¹, 4.4 km/s, 1.3 ps, 0.8%; branch 2 at q = (0, 0, 1/5), ×2, 16 cm⁻¹, 2.9 km/s, 8.0 ps, 0.7%. The modes nearest Γ also stand for the longer waves that the mesh misses, so their shares, and those of the lowest frequencies, depend on the mesh. The four-phonon rates are sampled at random, so the lifetime and share of a mode that is scattered mostly that way can be far off.", "It would be 74% higher without four-phonon scattering, the same with one isotope of each element, and 1% higher by relaxation times. The rise without four-phonon scattering is more than those collisions' share suggests, partly since it rests on modes with little other scattering, which are sampled coarsely. Tunnelling between modes gives 31% of it, or 0.31 W/(m K), which is left out of the shares of the heat above. Our own correction for the longest sound waves, which phono3py's mesh samples poorly, gives 6% of the conductivity. In grains of 100 nm, whose walls scatter every phonon, it is 0.89 W/(m K), or 90% as much. That includes 0.31 W/(m K) of tunnelling, which was calculated again with the walls' scattering added to the modes' widths. Of the heat in those grains, tunnelling aside, half is carried below 127 cm⁻¹ and nine tenths below 274, and the lowest three branches carry 23%. Tunnelling isn't calculated again for the mean values without four-phonon scattering and with one isotope of each element, but is held at 0.31 W/(m K).", "By the fitted force constants, the lowest optical mode at Γ is 32 cm⁻¹, moving the atoms mostly along a, with 100% of its kinetic energy on S (100% on S2); and the lowest mode of the waves that double the cell, at q = (1/2, 1/2, 0), is 17 cm⁻¹, moving the atoms mostly along a, with 99% of its kinetic energy on S (97% on S2). Under 40 cm⁻¹ the fit can be off by tens of cm⁻¹, and can hide a weak instability. A mode can be low because its atoms are heavy, so these shares needn't show which atom is held most loosely.", "At 300 K its phonons are strongly damped. Heat then also shifts their frequencies, which is left out, and can change the value by a third or more.", "A separate calculation of its harmonic spectrum, by frozen waves, found no imaginary mode at its own wavevectors."]}, "run_times": {"this_property": ["Drawing of randomly displaced supercells: 1 s on 4 vCPUs (AMD EPYC).", "r²SCAN single point, 90 runs: from 8 s (48 atoms, 2×2×2 k-mesh) to 52 s (80 atoms, 2×2×2 k-mesh) on 16 vCPUs, summing to 35 min.", "r²SCAN DFPT permittivity and Born charges with their ground state (16 atoms, 48 k-points, further k-points of its own for the field's response): 81 s on 16 vCPUs (Intel Xeon).", "phono3py and FourPhonon, phonon Boltzmann transport with three-phonon scattering and randomly sampled four-phonon processes, after a fit of force constants to given forces (16 atoms, 450 three-phonon q-points): 3.3 min on 16 vCPUs (AMD EPYC).", "Together these used 11 vCPU-hours."]}}